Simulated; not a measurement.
{"material": "amorphous Zr₇₀Ta₃₀ oxide", "family": "amorphous high-κ oxides", "design": {"base": "Zr", "second": "Ta", "second_percent": 30, "third": null, "third_percent": 0, "fourth": null, "fourth_percent": 0, "nitrogen": 0}, "nominal_atomic_percent": {"O": 68.25, "Ta": 9.52, "Zr": 22.22}, "method": "One cell of this glass, which learned potentials quenched from the melt and DFT then relaxed. One cell's values scatter about the glass's. Springs kept the hot anions from pairing. So fast a quench leaves more disorder than a real glass has, and the composition may really crystallise or unmix. VASP then calculated the cells in r²SCAN+rVV10 at one k-point, without spin. A cell counts as relaxed if no force is over 0.15 eV/Å. A learned potential proposes how the ions follow a strain or a field, and directions in which it slides are pinned. That can leave one cell's modulus a fifth too high. The moduli are Voigt's averages, an upper bound. Neighbours are counted within 1.32 times the cation's usual distance to its three nearest anions, and their means are over the cations. The mean bond length averages each kind of bond's median. The formation energy is from the elements' crystals and molecules, whose runs had their own cutoff and k-meshes, with no correction. The electrons' responses are plain r²SCAN's. The spectrum is of independent electrons on a finer mesh, with the empty bands raised by HSE06's shift. Tauc's line is fitted where α is 30,000 to 200,000 per cm, and no gap is given where it ends well below the cells' lowest transitions. The index is at 633 nm, from ε∞ in a finite field, with that spectrum's dispersion.", "check_against_measurements": {"summary": "Against measurements on dense films and bulk glasses of oxides and oxynitrides, this method's mean error, and its root-mean-square error in a change, were: density 1% low and 5% (45 cases); Young's modulus 18% low and 21% (29 cases); index 1% high and 3% (34 cases); dielectric constant κ 3% low and 37% (76 cases); Tauc gap 13% low and 23% (31 cases, and 1 with no value). Over amorphous materials of all sorts, they were 1% high and 2% for 50 bond lengths, and 1% high and 13% for 53 coordination numbers. No formation energy or thermal conductivity was compared.", "properties": {"density": {"bar": "met", "least_change_taken_as_resolved": "12%"}, "Young's modulus": {"bar": "missed, with an error in a change of 21% (23% among films), against a bar of 11% and 64% for predicting no change", "least_change_taken_as_resolved": "26%"}, "refractive index": {"bar": "missed, with an error in a change of 4.1% among films, against a bar of 3.5% and 19% for predicting no change", "least_change_taken_as_resolved": "7%"}, "dielectric constant κ": {"bar": "missed, with an error in a change of 37% (45% among films), against a bar of 15% and 90% for predicting no change", "least_change_taken_as_resolved": "57%"}, "Tauc gap": {"bar": "missed, with an error in a change of 23%, against a bar of 9% and 39% for predicting no change", "least_change_taken_as_resolved": "26%"}, "mean bond length": {"bar": "missed, with an error in a change of 2.7% among films, against a bar of 2% and 22% for predicting no change", "least_change_taken_as_resolved": "4%"}, "mean coordination number": {"bar": "missed, with an error in a change of 13% (15% among films), against a bar of 10% and 69% for predicting no change", "least_change_taken_as_resolved": "17%"}}}, "known_limit": "In the comparison with measurements, five of nine films with much La or Zr had a calculated κ of 1.6 to 1.8 times the measured one, though two of LaLuO₃ had a third too little. So a rise in κ that comes from adding either may not be real.", "atoms_in_the_cell": {"O": 71, "Ta": 10, "Zr": 23}, "density_g_per_cm3": 6.197, "youngs_modulus_gpa": 115.961, "mean_coordination": 6.455, "mean_bond_length_angstrom": 2.097, "formation_energy_ev_per_atom": -3.437, "bulk_modulus_gpa": 94.017, "shear_modulus_gpa": 44.792, "failures": [], "structure_from_the_learned_potential": {"cubic_cell_side_angstrom": 11.107, "positions_angstrom": {"O": [[10.143, 1.267, 3.491], [5.436, 3.445, 0.963], [0.055, 5.685, 10.142], [5.149, 10.087, 7.276], [2.862, 9.825, 8.36], [7.356, 6.517, 6.083], [5.116, 8.005, 2.024], [3.281, 6.54, 8.315], [6.861, 2.183, 9.938], [9.465, 0.886, 0.207], [8.184, 8.711, 1.57], [5.544, 0.416, 4.59], [8.651, 3.768, 0.359], [0.957, 7.489, 4.379], [0.024, 2.899, 10.895], [10.981, 6.324, 2.286], [4.376, 0.731, 9.672], [5.487, 7.53, 8.016], [0.802, 5.868, 6.981], [7.203, 8.806, 4.244], [1.509, 0.553, 10.731], [10.261, 9.125, 3.35], [4.483, 1.063, 1.0], [1.845, 4.187, 8.43], [3.124, 10.622, 2.985], [0.831, 10.63, 1.825], [10.3, 9.24, 6.295], [8.372, 3.313, 8.078], [9.063, 6.424, 0.692], [2.148, 7.516, 10.351], [2.457, 7.721, 2.27], [3.113, 0.116, 6.017], [6.735, 5.409, 8.469], [0.094, 2.922, 6.047], [0.793, 4.487, 4.358], [6.283, 4.04, 3.424], [8.217, 0.02, 5.618], [3.686, 5.166, 2.883], [4.052, 2.751, 3.293], [10.979, 8.666, 11.106], [2.971, 9.589, 0.325], [3.739, 5.767, 0.138], [0.914, 10.568, 4.699], [5.944, 4.041, 5.947], [5.452, 6.065, 4.573], [4.747, 8.617, 5.165], [10.737, 3.212, 2.135], [9.184, 9.414, 9.387], [2.217, 1.302, 7.982], [7.635, 7.56, 9.809], [7.7, 9.124, 7.228], [5.048, 7.921, 10.602], [9.349, 6.908, 7.92], [8.696, 0.859, 8.265], [0.174, 10.444, 8.499], [10.671, 2.495, 8.561], [7.249, 6.51, 2.772], [3.36, 2.914, 5.606], [2.009, 1.891, 1.888], [10.486, 0.556, 6.457], [0.461, 7.827, 8.616], [1.576, 4.753, 1.489], [9.464, 6.574, 4.724], [8.724, 3.332, 5.509], [4.932, 3.837, 9.252], [3.024, 5.398, 5.266], [8.82, 4.508, 3.106], [1.92, 8.548, 6.419], [6.368, 5.727, 0.217], [3.098, 2.926, 10.705], [5.338, 1.716, 7.354]], "Ta": [[4.482, 4.25, 4.521], [5.106, 2.312, 10.565], [7.451, 7.202, 7.777], [2.826, 0.228, 1.164], [3.501, 7.578, 0.613], [9.318, 10.233, 7.798], [4.044, 0.48, 7.851], [9.641, 2.259, 7.006], [5.75, 7.706, 3.786], [1.44, 6.211, 8.854]], "Zr": [[3.819, 8.394, 7.138], [10.591, 4.829, 0.883], [1.794, 4.087, 6.279], [3.757, 0.987, 4.325], [9.905, 10.709, 4.581], [1.3, 9.266, 3.217], [1.742, 5.935, 3.271], [3.236, 3.64, 1.535], [9.052, 2.314, 10.067], [10.826, 7.298, 6.016], [11.026, 1.346, 1.355], [9.27, 7.387, 2.706], [9.77, 7.505, 10.013], [5.074, 6.023, 9.527], [1.261, 9.478, 10.028], [7.557, 5.027, 4.73], [6.391, 3.444, 7.839], [1.506, 2.428, 9.519], [7.162, 4.537, 1.594], [10.262, 3.312, 4.04], [6.896, 7.66, 0.584], [6.488, 10.119, 5.671], [1.299, 10.452, 6.774]]}}, "structure_relaxed_by_dft": {"cubic_cell_side_angstrom": 11.056, "positions_angstrom": {"O": [[10.081, 1.207, 3.492], [5.425, 3.426, 0.948], [0.051, 5.594, 10.091], [5.155, 10.071, 7.253], [2.878, 9.772, 8.32], [7.177, 6.823, 5.841], [5.169, 7.983, 2.107], [3.311, 6.45, 8.252], [6.834, 2.134, 9.891], [9.4, 0.835, 0.241], [8.198, 8.694, 1.562], [5.485, 0.542, 4.514], [8.611, 3.725, 0.341], [0.948, 7.445, 4.36], [0.005, 2.824, 10.841], [10.937, 6.261, 2.272], [4.338, 0.704, 9.618], [5.466, 7.582, 8.022], [0.814, 5.786, 6.967], [7.278, 9.13, 4.295], [1.51, 0.496, 10.673], [10.23, 9.099, 3.362], [4.51, 1.034, 1.01], [1.822, 4.111, 8.396], [3.111, 10.539, 2.954], [0.844, 10.519, 1.79], [10.184, 9.176, 6.291], [8.315, 3.245, 8.032], [8.986, 6.364, 0.698], [2.183, 7.415, 10.309], [2.454, 7.671, 2.278], [3.13, 0.05, 5.956], [6.702, 5.434, 8.249], [11.027, 2.849, 5.993], [0.771, 4.4, 4.322], [6.248, 4.12, 3.398], [8.208, 0.496, 5.714], [3.654, 5.159, 2.827], [4.052, 2.777, 3.262], [10.946, 8.487, 0.032], [2.985, 9.484, 0.337], [3.757, 5.696, 0.122], [0.879, 10.554, 4.694], [5.878, 4.112, 5.899], [5.299, 6.132, 4.475], [4.792, 8.672, 5.174], [10.686, 3.148, 2.126], [9.153, 9.312, 9.475], [2.166, 1.257, 7.875], [7.584, 7.481, 9.709], [7.687, 9.202, 7.217], [5.043, 7.901, 10.587], [9.266, 6.853, 7.775], [8.629, 0.781, 8.319], [0.215, 10.33, 8.527], [10.57, 2.347, 8.48], [7.306, 6.57, 2.905], [3.309, 2.877, 5.566], [2.025, 1.835, 1.905], [10.49, 0.475, 6.509], [0.444, 7.716, 8.585], [1.557, 4.707, 1.462], [9.45, 6.494, 4.738], [8.595, 3.363, 5.465], [4.951, 3.843, 9.214], [2.942, 5.353, 5.234], [8.758, 4.485, 3.049], [1.871, 8.482, 6.416], [6.353, 5.734, 0.232], [3.073, 2.865, 10.627], [5.359, 1.685, 7.265]], "Ta": [[4.445, 4.284, 4.483], [5.083, 2.277, 10.513], [7.394, 7.273, 7.648], [2.842, 0.203, 1.126], [3.526, 7.502, 0.662], [9.343, 10.149, 7.902], [4.022, 0.476, 7.792], [9.441, 2.131, 6.879], [5.885, 7.784, 3.871], [1.482, 6.106, 8.824]], "Zr": [[3.816, 8.365, 7.07], [10.535, 4.76, 0.881], [1.715, 3.99, 6.22], [3.668, 1.018, 4.257], [9.808, 10.638, 4.627], [1.318, 9.22, 3.24], [1.727, 5.885, 3.269], [3.228, 3.621, 1.497], [9.019, 2.251, 9.999], [10.809, 7.256, 6.05], [10.958, 1.27, 1.372], [9.301, 7.37, 2.707], [9.726, 7.366, 9.956], [5.11, 6.026, 9.471], [1.273, 9.342, 10.024], [7.514, 5.106, 4.695], [6.343, 3.447, 7.767], [1.429, 2.345, 9.445], [7.147, 4.501, 1.564], [10.156, 3.281, 4.009], [6.901, 7.67, 0.584], [6.514, 10.373, 5.696], [1.304, 10.431, 6.757]]}}, "run_times": ["melt and quench on the learned potential PET-MAD-S 1.6 (with VASP's single points, to correct its pressure), 6 runs (101 to 104 atoms): 3,396 to 10,799 s each on 4 vCPUs (AMD EPYC, Intel Xeon).", "r²SCAN+rVV10 relaxation in VASP, 6 runs (101 to 104 atoms): 484 to 2,593 s each on 16 vCPUs (AMD EPYC, Intel Xeon).", "r²SCAN response to a field in VASP, 4 runs (101 to 104 atoms): 1,341 to 2,203 s each on 16 vCPUs (AMD EPYC, Intel Xeon).", "r²SCAN+rVV10 force constants in VASP, 4 runs (101 to 104 atoms): 426 to 809 s each on 16 vCPUs (AMD EPYC, Intel Xeon).", "r²SCAN+rVV10 elastic constants in VASP, 6 runs (101 to 104 atoms): 872 to 1,353 s each on 16 vCPUs (AMD EPYC, Intel Xeon).", "HSE06 levels in VASP, 4 runs (101 to 104 atoms): 247 to 321 s each on 16 vCPUs (AMD EPYC, Intel Xeon).", "r²SCAN optical spectrum in VASP, 4 runs (101 to 104 atoms): 562 to 1,020 s each on 16 vCPUs (AMD EPYC, Intel Xeon)."]}